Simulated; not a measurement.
{"formula": "Na8TiAs4", "space_group": "Fd-3m", "property": "dielectric response", "method": {"name": "r²SCAN perturbation theory, at 0 K", "program": "dft", "known_error": "In our tests against measurements, in r²SCAN, electronic permittivities over 5, in transition metals' compounds, were typically 16% too high (12 crystals), and static ones under 20 in those compounds were 13% off (10, mostly measured at room temperature)."}, "notes": ["The indices and the reflectance, at normal incidence, hold well below the gap and above the vibrations, and the polarisability is by Clausius and Mossotti's relation.", "Tensors have x along a and y in the plane of a and b, and a Born tensor is that of the atom at its site's listed position, with a row for each direction of the field. An element's sites are numbered in the structure's order.", "The listed frequencies are harmonic, at Γ and transverse, with each degenerate set given once. Stability away from Γ wasn't calculated.", "The remaining notes are on the crystal's structure and ground state.", "The gap in r²SCAN is typically 20 to 30% too narrow, by our tests."], "structure": {"origin_choice": 2, "cell": {"a": 13.717}, "sites": [["Na", "16c", 0, 0, 0], ["Na", "48f", 0.4039, 0.125, 0.125], ["Ti", "8a", 0.125, 0.125, 0.125], ["As", "32e", 0.23, 0.23, 0.23]], "relaxed_in": "r²SCAN", "starting_structure": "a calculated one from the Materials Project"}, "values": {"static_permittivity": 9.96, "electronic_permittivity": 5.84, "ionic_permittivity": 4.12, "refractive_index": 2.42, "principal_refractive_indices": [2.416, 2.416, 2.416], "birefringence": 0.0, "reflectance_below_the_gap": 0.172, "electronic_polarisability_Å3_per_formula_unit": 47.5, "static_permittivity_tensor": [[9.96, 0, 0], [0, 9.96, 0], [0, 0, 9.96]], "electronic_permittivity_tensor": [[5.84, 0, 0], [0, 5.84, 0], [0, 0, 5.84]], "born_charges_e": [{"site": "Na1", "mean": 0.82, "tensor": [[0.82, 0.38, 0.38], [0.38, 0.82, 0.38], [0.38, 0.38, 0.82]]}, {"site": "Na2", "mean": 1.01, "tensor": [[1.03, 0, 0], [0, 0.99, -0.53], [0, -0.53, 0.99]]}, {"site": "Ti", "mean": 0.95}, {"site": "As", "mean": -2.16, "tensor": [[-2.16, -0.57, -0.57], [-0.57, -2.16, -0.57], [-0.57, -0.57, -2.16]]}], "infrared_active_frequencies_cm-1": [96, 110, 131, 151, 194, 208, 317], "permittivity_that_each_adds": [0.61, 1.15, 0.22, 0.08, 1.97, 0.05, 0.05], "other_optical_frequencies_cm-1": [80, 86, 90, 94, 97, 98, 117, 127, 132, 138, 141, 143, 145, 148, 153, 167, 180, 198, 204, 206, 210, 229, 301], "highest_polar_longitudinal_frequency_cm-1": 319}, "ground_state": {"method": "r²SCAN", "program": "dft", "energy_above_hull_meV_per_atom": 0, "magnetic_order": "none"}, "notes_on_the_results": {"notes": ["Of the 4.12 that the ions add to the mean permittivity, 1.97 comes from the vibration at 194 cm⁻¹ (kinetic energy 78% Na and 19% As), 1.15 from that at 110 cm⁻¹ (77% Na, 13% As and 10% Ti) and 0.61 from that at 96 cm⁻¹ (91% Na). The polar vibrations' mean frequency, weighted by what each adds and taken over inverse squares, is 134 cm⁻¹.", "The lowest optical vibration's kinetic energy is 77% As and 23% Na, and the highest one's 68% Ti, 18% Na and 14% As.", "The structure's symmetry forbids piezoelectricity."]}, "run_times": {"this_property": ["r²SCAN DFPT Γ-point phonons, permittivity and Born charges with their ground state (26 atoms, 3×3×3 k-mesh, 6×6×6 k-mesh for the field's response in a reduced basis): 22 min on 16 vCPUs (Intel Xeon)."]}}